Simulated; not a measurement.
{"formula": "Zn2GaSiAs4", "space_group": "I-42m", "property": "optical response and colour of a metal", "method": {"name": "r²SCAN", "program": "dft", "known_error": "In our tests on 21 metals, its reflectance near 633 nm missed the measured one by 4 percentage points in the median, but by 19 to 28 in copper, TiN and AuAl₂, and in an earlier test by 38 in VN."}, "notes": ["The spectrum is that of independent particles, without local fields or spin–orbit coupling. The free electrons' damping isn't calculated, but taken as 0.1 eV. The transitions between bands are smeared by 0.1 eV, and their lifetimes, which would smooth peaks and dips, are left out.", "A reflectance is a flat surface's at normal incidence, and the colour is that of its mirror reflection in daylight. They and ε are means over polarisations. The film is free-standing and has that mean ε, and the sunlight is AM1.5G. The sphere is far smaller than the wavelength, and a value for a range is a mean over photon energy. The dip is the lowest clear local minimum from 390 to 750 nm, and its place is only rough.", "The lowest plasmon is taken as the first energy at which ε₁ rises through zero with an ε₂ under 2, or under 5 if that zero is sharp. The strongest peak of energy loss can lie far higher. Over 8 eV ε₁ often grazes zero, so the plasmon can be many eV wide, and another zero could have counted. Its energy hasn't been tested against measurement."], "values": {"unscreened_plasma_energy_of_free_electrons_eV": 3.3, "least_unscreened_plasma_energy_over_polarisations_eV": 2.77, "polarisation_of_plasmon_and_onset": "across c", "lowest_plasmon_eV": 16.34, "interband_onset_eV": null, "reflectance_percent": {"450 nm": 31, "550 nm": 24, "633 nm": 18, "650 nm": 17}, "permittivity_at_633_nm": {"ε1": 5.8, "ε2": 1.7}, "dip_in_reflectance": {"wavelength_nm": 670, "reflectance_percent": 17}, "interband_ε2": {"0.5 eV": 19, "0.75 eV": 6.9, "1 eV": 4.7, "1.25 eV": 4.0, "1.5 eV": 3.4, "2 eV": 1.5, "3 eV": 5.3, "5 eV": 13}, "colour_CIELAB": {"L*": 55, "a*": -3, "b*": -12, "C*": 12}, "sunlight_absorbed_by_an_opaque_piece_percent": 66, "daylight_through_a_10_nm_film_percent": 73, "width_of_hyperbolic_range_eV": 0.0, "absorption_of_a_small_sphere_in_water_um2_per_um3": {"400 to 700 nm": 5.1, "700 to 1350 nm": 14}, "mean_interband_ε2_from_800_to_2500_nm": 6.2}, "structure": {"cell": {"a": 5.486, "c": 11.639}, "sites": [["Zn", "4d", 0, 0.5, 0.25], ["Ga", "2a", 0, 0, 0], ["Si", "2b", 0, 0, 0.5], ["As", "8i", 0.243, 0.243, 0.3772]], "relaxed_in": "r²SCAN", "starting_structure": "a calculated one from the Alexandria database"}, "ground_state": {"method": "r²SCAN", "program": "dft", "energy_above_hull_meV_per_atom": 50, "magnetic_order": "none"}, "notes_on_the_results": {"notes": ["The free electrons' plasma energy is 3.30 eV (3.5 across c and 2.8 along c). The plasmon is given for light polarised across c, where the crystal conducts best. That polarisation's ε₁ first rises through zero at 1.55 eV, but with an ε₂ of 3.9 that is too damped to count as a plasmon. With such a loss a zero counts only if its width is under a fifth of its energy, and this one's width is 0.72 eV. The lowest zero that is sharp, or has little loss, is the plasmon at 16.34 eV. By axis, the lowest plasmons are: none under 8 eV (a zero at 1.55 eV is too damped) across c and 1.00 eV along c.", "Up to 8 eV, the mean ε₂ of the transitions between bands has a local peak of 19 at 4.6 eV. For light polarised across c, the ε₂ of the transitions between bands is already over 1 at 0.3 eV, the lowest energy that is looked at, so no onset is given. A clear window, in which it stays under 1 just above the plasmon, is looked for only where the plasmon lies under 5 eV.", "At 633 nm, by axis, ε is 4.0 + 2.0i across c and 9.3 + 1.1i along c. Depending on the polarisation, it reflects 14% across c and 26% along c, a contrast of 12 points.", "Between 0.5 and 5 eV, a small sphere of it in water absorbs with its most prominent peak at 1.48 eV, where its cross-section for each volume is 18 μm² per μm³ and ε is −0.74 + 4.8i for the polarisation that absorbs most. By 5 eV that cross-section has risen further, to 38. The sphere's plasmon needs ε₁ near −3.5 and a small ε₂.", "From 1.01 eV to 1.55 eV, ε₁ is negative for one polarisation and positive for another, and that is the widest of several such stretches. But to count as hyperbolic it has to be larger in size than ε₂ in both, and no such range is 0.05 eV wide. Within that stretch it comes nearest at 1.07 eV, where ε is −5.8 + 7.0i across c and 1.5 + 1.7i along c."]}, "run_times": {"this_property": ["r²SCAN single point with independent-particle optics (8 atoms, 392 k-points, 196-point k-mesh for the optics, 101 bands, k·p interpolation between the k-points): 59 s on 4 vCPUs (AMD EPYC)."]}}